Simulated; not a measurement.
{"formula": "FePt2", "space_group": "C2/m", "property": "magnetic moments under pressure", "method": {"name": "r²SCAN, from cells of slightly less and more volume with the shape and atoms relaxed, at 0 K", "program": "dft", "known_error": "In our tests of r²SCAN on three strongly magnetic metals, the net moment's fall with pressure was within 12% of the measured one in two of them, but three times too small in YFe₂, and in 29 crystals whose d ln m/d ln V was 1 or more, another meta-GGA found no magnetic order in half, and typically differed by a factor of two in the rest."}, "notes": ["The values leave out spin–orbit coupling.", "The remaining notes are on the crystal's structure and ground state.", "r²SCAN puts the magnetic metals Cr, Fe and Co too low in energy beside many of their compounds, so one that has been made can seem unstable, most of all where that element is among its competing phases.", "r²SCAN can give a metal moments that are too large, or that the real one lacks, and can choose the wrong order."], "caution": "The crystal's structure or ground state is in some doubt; see the notes after the results.", "structure": {"cell": {"a": 9.81, "b": 2.777, "c": 6.796, "beta": 109.45}, "sites": [["Fe", "4i", 0.0255, 0, 0.2735], ["Pt", "4i", 0.3362, 0, 0.3956], ["Pt", "4i", 0.3564, 0, 0.9551]], "relaxed_in": "r²SCAN", "starting_structure": "a calculated one from the Alexandria database"}, "values": {"log_moment_slope_with_log_volume": 0.43, "hydrostatic_bulk_modulus_GPa": 217}, "ground_state": {"method": "r²SCAN", "program": "dft", "energy_above_hull_meV_per_atom": 43, "magnetic_order": "ferromagnetic"}, "notes_on_the_results": {"notes": ["With 2% less and more volume (steps of 0.02 in ln V), and the shape and atoms relaxed, in the same magnetic order, the pressure changes by +4.51 and −4.15 GPa, which is a bulk modulus of 217 GPa. Each 1% of volume changes a by 0.06%, b by 0.38% and c by 0.70%, and the angles too.", "The integral of the spin density's size, which is 1.46 μB per atom, changes by −0.92% when squeezed and by +0.80% when stretched, so d ln m/d ln V is 0.43. The net moment changes by −0.034 and +0.028 μB per formula unit.", "The remaining notes are on the crystal's structure and ground state.", "Another structure of this formula, one from Alexandria in space group I4/mmm, lies 40 meV per atom below the crystal."]}, "run_times": {"this_property": ["r²SCAN relaxation in a fixed cell, 9 runs (6 atoms, 972 k-points, spin-polarised): from 21 s (1 step) to 46 s (4 steps) on 16 vCPUs (Intel Xeon), summing to 5.3 min."]}}